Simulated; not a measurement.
{"formula": "BiHfSe", "space_group": "P3m1", "property": "relaxed structure and formation energy", "method": {"name": "r²SCAN+rVV10", "program": "dft", "known_error": "On layered crystals in our tests, it missed measured formation enthalpies by 0.08 eV per atom and volumes by 1.9% on average. Its competing phases and elements may have used any of our builds. Put on one zero, their energies agreed within 0.13 meV per atom in nine of ten, but about one magnetic run in fifty ended in another state."}, "notes": ["A learned potential took the relaxation's first steps, and DFT finished it. No distortion of lower symmetry was looked for, except any that an order of spins or orbitals brings, so the crystal may be unstable against one.", "The values with spin–orbit coupling rest on a further run, with no atom moved. All the others leave it out.", "The hull is built from a list of measured and predicted phases of these elements, in the same method. Most of those were relaxed by a learned potential and then loosely by DFT, which in a few left the potential's cell as it was.", "In our tests the cohesive energies of 22 transition metals missed by 0.4 eV per atom on average, and a compound carries its elements' errors in proportion.", "Without spin–orbit coupling, which lowers free atoms of Tl, Pb, Bi and Po, the cohesive energy is too high.", "The states at the Fermi level are averaged over about 0.1 eV.", "Our list of phases has no other structure of this formula, so none was compared."], "values": {"formation_energy_eV_per_atom": -0.82, "energy_above_hull_meV_per_atom": 97, "cohesive_energy_eV_per_atom": 4.8, "band_gap_eV": 0.0, "states_at_fermi_level_per_eV_per_atom": 0.43, "unenhanced_sommerfeld_coefficient_mJ_per_K2_per_mol_of_atoms": 1.02, "density_g_per_cm3": 9.61, "volume_Å3_per_atom": 26.88, "magnetic_order": "none", "formation_energy_with_spin_orbit_eV_per_atom": -0.823, "band_gap_with_spin_orbit_eV": 0.0, "states_at_fermi_level_with_spin_orbit_per_eV_per_atom": 0.45, "dimensions_of_bonding": 2, "is_polar": true, "nearest_neighbours_Å": {"Hf–Se": 2.61, "Bi–Hf": 3.1}, "neighbours": {"Bi": "3 Hf at 3.10 Å and 6 Bi at 3.61 Å", "Hf": "3 Se at 2.61 Å, 3 Bi at 3.10 Å and 6 Hf at 3.61 Å", "Se": "3 Hf at 2.61 Å [SeHf₃ trigonal pyramid]"}, "lowest_mixture_of_other_formulas": [{"formula": "HfSe", "space_group": "P-6m2", "share_of_atoms": 0.667, "formation_energy_eV_per_atom": -1.375, "structure_is_by_analogy": true}, {"formula": "Bi", "share_of_atoms": 0.333}], "energy_above_that_mixture_meV_per_atom": 97}, "structure": {"cell": {"a": 3.615, "c": 7.127}, "sites": [["Bi", "1a", 0, 0, 0], ["Hf", "1b", "1/3", "2/3", 0.3225], ["Se", "1c", "2/3", "1/3", 0.5423]], "relaxed_in": "r²SCAN+rVV10", "before_relaxation": {"source": "a calculated one from the Alexandria database", "space_group": "P3m1", "cell": {"a": 3.63, "c": 7.409}, "sites": [["Bi", "1a", 0, 0, 0], ["Hf", "1b", "1/3", "2/3", 0.316], ["Se", "1c", "2/3", "1/3", 0.5296]]}}, "notes_on_the_results": {"notes": ["Through its 3 Se, Hf shares corners with 6 Hf (Hf–Se–Hf 88°). That count leaves out Bi.", "The strongest bonds, judged by their lengths, form layers, and the shortest contact between those is Bi–Se at 3.87 Å.", "The formation energy is relative to rhombohedral Bi, hcp Hf and trigonal Se.", "No lower state came from starting with parallel spins."]}, "run_times": {"relaxation_and_ground_state": ["The learned potential PET-MAD, first guess at the structure, which DFT may not use (3 atoms): 9 s on 4 vCPUs (Intel Xeon).", "r²SCAN+rVV10 single point, 4 runs (3 atoms): from 6 s (450 k-points, light settings) to 10 s (450 k-points, spin-polarised, light settings) on 4 vCPUs (AMD EPYC), summing to 35 s.", "r²SCAN+rVV10 relaxation (3 atoms, 500 k-points, 7 steps): 18 s on 4 vCPUs (AMD EPYC).", "r²SCAN+rVV10 relaxation (3 atoms, 3,087 k-points, 6 steps): 23 s on 16 vCPUs (AMD EPYC).", "r²SCAN+rVV10 single point with band energies (3 atoms, 726 k-points, bands at 311 k-points): 17 s on 4 vCPUs (AMD EPYC).", "r²SCAN+rVV10 single point with density of states (3 atoms, 1,944 k-points): 24 s on 4 vCPUs (AMD EPYC).", "r²SCAN+rVV10+SOC single point with density of states (3 atoms, 1,944 k-points): 20 s on 16 vCPUs (AMD EPYC).", "Together these used 18 vCPU-minutes."]}}